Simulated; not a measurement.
{"formula": "Mg3Au7", "space_group": "C2/m", "property": "electric field gradients and quadrupole couplings", "method": {"name": "r²SCAN", "program": "dft", "known_error": "These runs use's own PAW data, which differ from the ground state's."}, "notes": ["The gradients are for atoms at rest. Vzz is the tensor's principal value of largest size. A coupling is the size of eQVzz/h, for the isotope's tabulated quadrupole moment Q (Stone, IAEA, INDC(NDS)-0833, 2021). A site's number counts its element's sites in the structure's order.", "Spin–orbit coupling is left out, which can move the gradients at and beside Au. In our tests it moved some heavy elements' by next to nothing, and Bi's in Bi₂Se₃ by over half."], "caution": "Some of these results are doubtful; see the notes after them.", "structure": {"cell": {"a": 14.84, "b": 4.189, "c": 5.753, "beta": 104.09}, "sites": [["Mg", "2a", 0, 0, 0], ["Mg", "4i", 0.1964, 0, 0.6237], ["Au", "2c", 0, 0, 0.5], ["Au", "4i", 0.2001, 0, 0.1263], ["Au", "4i", 0.3963, 0, 0.6866], ["Au", "4i", 0.4, 0, 0.1906]], "relaxed_in": "r²SCAN", "starting_structure": "a calculated one from the Alexandria database"}, "values": {"sites": {"Mg1": {"Vzz_1e21_V_per_m2": -0.29, "asymmetry": 0.42, "isotope": "25Mg", "quadrupole_coupling_size_MHz": 1.42, "highest_NQR_line_MHz": 0.412}, "Mg2": {"Vzz_1e21_V_per_m2": 0.38, "asymmetry": 0.37, "isotope": "25Mg", "quadrupole_coupling_size_MHz": 1.81, "highest_NQR_line_MHz": 0.529}, "Au1": {"Vzz_1e21_V_per_m2": -9.32, "asymmetry": 0.76, "Vzz_axis": "along b", "isotope": "197Au", "quadrupole_coupling_size_MHz": 123, "highest_NQR_line_MHz": 67.4}, "Au2": {"Vzz_1e21_V_per_m2": 8.01, "asymmetry": 0.07, "Vzz_axis": "at 58° to its shortest bond (to Mg)", "isotope": "197Au", "quadrupole_coupling_size_MHz": 106, "highest_NQR_line_MHz": 53.0}, "Au3": {"Vzz_1e21_V_per_m2": -9.84, "asymmetry": 0.58, "Vzz_axis": "at 26° to its shortest bond (to Au)", "isotope": "197Au", "quadrupole_coupling_size_MHz": 130, "highest_NQR_line_MHz": 68.6}, "Au4": {"Vzz_1e21_V_per_m2": -6.92, "asymmetry": 0.4, "Vzz_axis": "at 35° to its shortest bond (to Au)", "isotope": "197Au", "quadrupole_coupling_size_MHz": 91.5, "highest_NQR_line_MHz": 47.0}}}, "ground_state": {"method": "r²SCAN", "program": "dft", "energy_above_hull_meV_per_atom": 13, "magnetic_order": "none"}, "notes_on_the_results": {"notes": ["At Au4, a coarser mesh of k-points changes the gradient by 5%.", "By Löwdin's projections in the DFT code, Au1's d orbitals hold 9.80 electrons, and dxy + dx²−y² − (dxz + dyz)/2 − dz² is +0.02, with z along the axis of Vzz; Au2's d orbitals hold 9.81 electrons, and dxy + dx²−y² − (dxz + dyz)/2 − dz² is 0.00, with z along the axis of Vzz; Au3's d orbitals hold 9.79 electrons, and dxy + dx²−y² − (dxz + dyz)/2 − dz² is +0.02, with z along the axis of Vzz. These counts move charge from anions to cations, so they compare only between sites with like neighbours, and to about 0.03 electron. A positive imbalance makes Vzz more positive, but uneven p orbitals, which aren't counted, often outweigh it.", "The gradient at Au1, Au2, Au3 and Au4 is less sure than the known error says. Those of linear gold(I) were 11 to 38% too small, and those of square-planar gold(III) up to 1.9 mm/s off, most of all where the measured one is near zero.", "At Mg1 and Mg2, a coarser mesh of k-points may change the gradient by up to a quarter, or by 0.04 × 10²¹ V/m² where it is small."]}, "run_times": {"this_property": ["r²SCAN single point with electric field gradients (10 atoms, 2,520 k-points): 1.9 min on 16 vCPUs (Intel Xeon).", "r²SCAN single point with electric field gradients on a coarser k-mesh as a check (10 atoms, 1,188 k-points): 61 s on 16 vCPUs (Intel Xeon).", "r²SCAN single point (10 atoms, 576 k-points): 21 s on 16 vCPUs (AMD EPYC).", "Together these used 51 vCPU-minutes."]}}